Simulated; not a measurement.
{"formula": "K8Sb2Se", "space_group": "Immm", "property": "effective masses", "method": {"name": "r²SCAN+rVV10 without spin–orbit coupling or phonons, as the bare bands' conductivity masses, averaged over each edge's carriers at 300 K", "program": "The DFT code and BoltzTraP2 26.3.1", "known_error": "In our tests against HSE06 with spin–orbit coupling, r²SCAN's mean masses were 8% off for the electrons of 12 semiconductors and 13% off for the holes of nine, which were mostly too light."}, "notes": ["A carrier's mass is the harmonic mean over directions.", "The distance to the next band is the least at one k-point, among the states within 0.1 eV of the edge.", "Spin–orbit coupling on its heavy atoms can change the masses markedly.", "Coordinates of k are in the reciprocal axes of the conventional cell.", "The remaining notes are on the crystal's structure and ground state.", "Without spin–orbit coupling, a narrow gap in r²SCAN+rVV10 of a compound of Sb, Te, Hg or Tl can be too wide as well as too narrow."], "values": {"electron_mass_mₑ": 0.22, "electron_masses_by_direction_mₑ": {"along a": 0.21, "along c": 0.22, "along b": 0.22}, "electron_density_of_states_mass_mₑ": 0.21, "effective_density_of_conduction_states_at_300_K_per_cm3": 2.4e+18, "conduction_bottom_at": "Γ", "distance_to_the_next_conduction_band_eV": 1.04, "hole_mass_mₑ": 2.9, "hole_masses_by_direction_mₑ": {"along a": 1.5, "along c": 4.7, "along b": 6.1}, "hole_density_of_states_mass_mₑ": 4.7, "effective_density_of_valence_states_at_300_K_per_cm3": 2.5e+20, "valence_top_at": "zone-boundary point k = (0, 0, 1)", "distance_to_the_next_valence_band_eV": 0.01}, "structure": {"cell": {"a": 5.894, "b": 7.898, "c": 17.799}, "sites": [["K", "4g", 0, 0.2608, 0], ["K", "4i", 0, 0, 0.1972], ["K", "8l", 0, 0.2446, 0.3565], ["Sb", "4j", 0.5, 0, 0.3234], ["Se", "2b", 0, 0.5, 0.5]], "relaxed_in": "r²SCAN+rVV10", "starting_structure": "a calculated one from the Alexandria database"}, "ground_state": {"method": "r²SCAN+rVV10", "program": "dft", "energy_above_hull_meV_per_atom": 16, "magnetic_order": "none"}, "run_times": {"this_property": ["r²SCAN+rVV10 single point with band energies, 6 runs (11 atoms, 64 k-points): from 10 s (bands at 80 k-points) to 40 s (bands at 320 k-points) on 16 vCPUs, summing to 1.9 min.", "BoltzTraP2, band interpolation and Boltzmann transport (11 atoms, 5 bands, 519 irreducible k-points): 10 s on 4 vCPUs (Intel Xeon).", "Together these used 31 vCPU-minutes."]}}